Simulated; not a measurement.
{"material": "amorphous SiO₂/largely crystalline HfO₂ with an oxide layer of 75% Pr and 25% Sr", "family": "dipole layers between amorphous silica and largely crystalline hafnia", "design": {"dopant": "Sr", "codopant": "Pr", "share": 75}, "added_cations_1e14_per_cm2": {"Pr": 5.44, "Sr": 1.81}, "method": "Learned potentials made this structure. NEP89 quenched the two films, and PET-MAD relaxed them, and then, with every mass set to 25 u, melted the middle of the stack at 5000 K, held it at 3200 K for 4.5 ps, cooled it to 1400 K in 9 ps and then to 100 K, and relaxed it. r²SCAN in our DFT code at 500 eV (PAW, Γ point, dipole correction) then relaxed it for up to 12 steps, towards 0.12 eV/Å. Atoms tagged 0 stayed where the potentials put them, and those tagged 2 moved as one body. The undoped stacks' and crystalline oxides' values were calculated beforehand in our DFT code, with the same PAW files. A threshold shift is the vacuum step of a blank, which is the same stack with a layer of HfO₂, less this stack's. The learned potential is poor for open 4f shells, so it melted La in place of Pr, and only the DFT relaxation tells the two apart. There Pr is trivalent, with its 4f electrons held in the core, so their levels are left out of the gap.", "check_against_measurements": "This method missed its check: for six elements, differences between mean shifts were 0.32 V off, where 0.25 was allowed and predicting no change gives 0.44. That supports a large change's direction, and not its size. The other quantities are unchecked. No measured shift was compared for Pr. Measured with Sr alone, in other stacks: the most negative of five caps of unknown dose (Kirsch et al., Applied Physics Letters, 2008), whose shifts were 0.25 to 0.6 V in size (Sivasubramani et al., VLSI Symposium 2007).", "limits": "There is no silicon channel, gate metal or fixed charge, and the layer was put at the interface by hand. The potentials have no explicit long-range electrostatics. PET-MAD's energies favour large dipoles more than r²SCAN's do, so it probably exaggerates differences between layers. The slab's free faces can set its gap. The melt's height is fixed by an assumed volume for each oxide, which the added thickness mostly repeats.", "note": "This is one small glass. Its step scatters from glass to glass by 0.6 to 1.2 V, depending on the layer, so only the mean of many is a prediction. A state's shares are as our DFT code divides it among the atoms, and another division would give other shares.", "caution": "Some of these results are doubtful; see the notes after them.", "zero_of_the_shifts": "The blank only adds HfO₂ to HfO₂, which should shift nothing, yet its vacuum step lies 0.26 ± 0.05 V from that of the stack with no layer, for an unknown cause. So the zero of these shifts is unsure by about that much, and those from the blank were mostly more negative than the measured ones.", "threshold_shift_of_all_cells_V": {"mean": -0.801, "standard_error": 0.067, "cells": 128, "mean_from_the_stack_with_no_layer": -0.536}, "r2SCAN": {"vacuum_step_hafnia_less_silica_eV": 0.038, "slab_gap_eV": 3.865, "highest_filled_state_shares": {"Si": 0.0, "O": 0.95, "Hf": 0.01, "Pr": 0.03, "Sr": 0.01}, "lowest_empty_state_shares": {"Si": 0.19, "O": 0.7, "Hf": 0.01, "Pr": 0.06, "Sr": 0.04}, "threshold_shift_V": -1.431, "largest_force_left_eV_per_angstrom": 0.07, "dopants": {"Pr": {"effective_coordination_number": 5.51, "oxygen_bond_angstrom": 2.417, "share_of_its_oxygens_on_Si": 0.14, "share_of_its_oxygens_on_Hf": 0.67}, "Sr": {"effective_coordination_number": 4.74, "oxygen_bond_angstrom": 2.546, "share_of_its_oxygens_on_Si": 0.4, "share_of_its_oxygens_on_Hf": 0.2}}, "Si_O_Si_bridges": 46, "oxygens_on_one_Si": 4, "O_O_bonds": 0}, "structure_from_the_learned_potentials": {"cell_angstrom": [10.5, 10.5, 29.0], "elements": "Si O O O O O O O O O Si Si O Si O O O O O Si O O Si Si Si O O Si O O O O O Si Si Si Si O O O Si O Si O O Si O Si O O O O O O O Si Si O O Si O Si Si O O Si O O O O O Si Hf Hf O Hf Hf O O O Hf O Hf O O O O O O O O O O O Hf Hf O O O O O O O O O O O Hf O O O Hf O Hf Hf O Hf O O Hf O Hf Hf O O Hf O O Hf O O Hf Hf O Hf O O O Hf O Hf O O Hf O O O O Pr O Pr Pr O O Sr Pr Pr O O Sr O Pr O", "tags": "0100100000001111101000011001101000111101010101101010101100100110000111101112121222122222222111221122211212211212121112121222111221112121111212211111111111111111111", "positions_angstrom": [[1.001, 0.464, 6.196], [0.855, 9.278, 9.89], [0.733, 9.462, 5.569], [10.414, 1.648, 5.855], [2.773, 8.915, 11.776], [9.079, 9.995, 8.533], [3.467, 5.588, 7.408], [7.79, 6.24, 5.208], [2.524, 7.428, 5.583], [0.857, 7.606, 7.521], [3.625, 1.691, 6.66], [9.263, 5.832, 5.791], [9.991, 2.501, 12.016], [4.286, 9.57, 11.826], [7.865, 1.115, 12.611], [8.837, 6.63, 18.208], [7.177, 6.489, 11.644], [1.061, 4.887, 7.758], [0.656, 0.022, 12.205], [0.24, 6.236, 8.151], [2.949, 3.075, 7.146], [9.174, 3.035, 7.888], [0.988, 7.881, 5.918], [8.085, 5.168, 11.311], [2.812, 4.823, 12.87], [4.939, 6.402, 5.26], [7.831, 2.153, 5.83], [0.592, 1.507, 11.386], [0.267, 6.411, 9.743], [4.55, 7.909, 7.34], [4.608, 2.084, 10.023], [6.599, 3.22, 7.888], [0.977, 0.293, 7.802], [2.572, 4.368, 8.021], [8.32, 2.354, 11.736], [0.065, 10.394, 9.019], [0.4, 6.311, 11.342], [7.467, 8.886, 10.403], [10.41, 6.859, 5.198], [5.403, 8.354, 12.009], [3.802, 6.824, 6.375], [7.943, 2.311, 10.123], [9.294, 2.764, 6.264], [8.001, 4.807, 9.71], [5.089, 1.95, 5.992], [6.388, 7.708, 10.917], [2.826, 4.002, 9.559], [7.906, 3.385, 8.865], [2.113, 1.989, 11.165], [3.947, 0.714, 7.893], [4.412, 0.059, 13.048], [9.305, 6.053, 7.415], [10.443, 1.185, 9.958], [6.349, 5.993, 7.37], [1.704, 5.552, 11.851], [3.365, 2.938, 10.664], [7.565, 9.588, 8.864], [6.233, 4.165, 5.433], [0.362, 7.857, 11.958], [6.339, 5.727, 5.763], [6.504, 0.295, 8.638], [4.945, 0.686, 9.189], [1.231, 9.143, 11.448], [2.498, 0.951, 5.748], [7.126, 8.416, 7.845], [6.422, 2.822, 6.301], [9.533, 4.225, 5.538], [9.549, 5.604, 11.842], [5.611, 7.144, 9.639], [3.67, 5.982, 13.558], [4.564, 10.046, 10.275], [5.906, 7.376, 8.075], [1.811, 2.876, 19.743], [8.815, 2.892, 19.705], [7.205, 0.76, 16.278], [8.822, 7.144, 23.373], [5.313, 8.17, 19.552], [1.819, 8.398, 21.789], [1.709, 9.504, 18.008], [1.822, 0.423, 21.983], [3.571, 9.81, 22.272], [5.321, 8.398, 21.791], [7.008, 5.487, 18.314], [0.074, 5.994, 23.796], [3.571, 3.187, 23.744], [8.822, 5.671, 21.987], [0.071, 8.434, 23.745], [5.32, 3.147, 21.787], [7.067, 3.186, 23.743], [7.071, 8.436, 23.748], [3.573, 0.747, 23.797], [8.907, 9.356, 18.049], [3.544, 4.296, 20.116], [7.081, 9.532, 20.046], [3.572, 4.559, 22.272], [0.071, 9.808, 22.275], [0.027, 5.517, 16.308], [5.353, 9.497, 17.964], [0.072, 3.185, 23.742], [7.07, 0.746, 23.802], [1.822, 3.148, 21.787], [3.468, 0.859, 16.268], [0.044, 4.281, 20.092], [3.572, 5.996, 23.8], [3.565, 9.559, 20.013], [8.82, 8.398, 21.791], [5.323, 0.422, 21.983], [0.087, 0.294, 18.558], [7.005, 7.013, 19.78], [5.32, 5.673, 21.984], [1.809, 4.138, 18.155], [7.071, 9.809, 22.277], [0.061, 1.732, 20.009], [1.823, 7.143, 23.371], [5.342, 2.875, 19.692], [5.33, 4.216, 18.205], [7.05, 0.332, 18.325], [8.82, 0.422, 21.988], [1.833, 6.719, 17.99], [5.322, 1.894, 23.371], [8.765, 4.052, 18.04], [8.821, 1.894, 23.372], [5.321, 7.144, 23.373], [7.07, 5.997, 23.797], [3.558, 1.772, 19.888], [3.606, 5.517, 18.376], [8.915, 1.446, 18.122], [0.072, 0.746, 23.798], [1.822, 1.895, 23.371], [0.121, 7.043, 19.832], [0.07, 9.551, 20.132], [3.578, 0.383, 18.348], [7.07, 4.559, 22.272], [0.214, 1.622, 15.831], [0.072, 4.559, 22.272], [7.11, 1.746, 19.857], [7.116, 4.277, 20.12], [5.274, 6.751, 17.943], [8.799, 8.102, 19.684], [1.824, 5.673, 21.981], [0.111, 5.511, 18.35], [3.567, 8.437, 23.743], [8.82, 3.148, 21.789], [1.843, 8.137, 19.579], [6.991, 8.422, 14.764], [3.58, 7.043, 19.815], [5.324, 1.473, 18.183], [1.984, 4.07, 14.034], [5.241, 6.579, 15.253], [7.176, 5.693, 16.271], [1.808, 6.607, 15.315], [2.228, 2.977, 16.085], [1.759, 1.504, 18.175], [3.654, 8.328, 15.378], [1.651, 10.051, 15.297], [5.302, 10.161, 15.232], [8.761, 7.54, 16.06], [0.045, 8.306, 14.888], [3.47, 5.216, 16.337], [8.557, 9.39, 13.024], [3.749, 3.821, 11.956], [8.725, 2.512, 16.043], [7.72, 3.844, 12.185]]}, "structure_after_r2SCAN": {"cell_angstrom": [10.5, 10.5, 29.0], "elements": "Si O O O O O O O O O Si Si O Si O O O O O Si O O Si Si Si O O Si O O O O O Si Si Si Si O O O Si O Si O O Si O Si O O O O O O O Si Si O O Si O Si Si O O Si O O O O O Si Hf Hf O Hf Hf O O O Hf O Hf O O O O O O O O O O O Hf Hf O O O O O O O O O O O Hf O O O Hf O Hf Hf O Hf O O Hf O Hf Hf O O Hf O O Hf O O Hf Hf O Hf O O O Hf O Hf O O Hf O O O O Pr O Pr Pr O O Sr Pr Pr O O Sr O Pr O", "tags": "0100100000001111101000011001101000111101010101101010101100100110000111101112121222122222222111221122211212211212121112121222111221112121111212211111111111111111111", "positions_angstrom": [[1.001, 0.464, 6.196], [0.873, 9.305, 9.879], [0.733, 9.462, 5.569], [10.414, 1.648, 5.855], [2.779, 8.926, 11.77], [9.079, 9.995, 8.533], [3.467, 5.588, 7.408], [7.79, 6.24, 5.208], [2.524, 7.428, 5.583], [0.857, 7.606, 7.521], [3.625, 1.691, 6.66], [9.263, 5.832, 5.791], [9.984, 2.529, 11.986], [4.29, 9.59, 11.779], [7.827, 1.177, 12.595], [8.955, 6.917, 17.97], [7.22, 6.515, 11.63], [1.061, 4.887, 7.758], [0.686, 0.067, 12.165], [0.24, 6.236, 8.151], [2.949, 3.075, 7.146], [9.174, 3.035, 7.888], [0.988, 7.881, 5.918], [8.125, 5.193, 11.295], [2.902, 5.035, 12.695], [4.939, 6.402, 5.26], [7.831, 2.153, 5.83], [0.6, 1.552, 11.36], [0.159, 6.465, 9.711], [4.55, 7.909, 7.34], [4.615, 2.064, 10.028], [6.599, 3.22, 7.888], [0.977, 0.293, 7.802], [2.572, 4.368, 8.021], [8.311, 2.39, 11.723], [0.063, 10.405, 9.022], [0.411, 6.352, 11.291], [7.478, 8.904, 10.396], [10.41, 6.859, 5.198], [5.406, 8.38, 11.995], [3.802, 6.824, 6.375], [7.936, 2.32, 10.112], [9.294, 2.764, 6.264], [8.023, 4.814, 9.695], [5.089, 1.95, 5.992], [6.406, 7.73, 10.923], [2.85, 3.992, 9.539], [7.906, 3.385, 8.865], [2.119, 2.045, 11.168], [3.947, 0.714, 7.893], [4.412, 0.2, 12.879], [9.305, 6.053, 7.415], [10.45, 1.21, 9.933], [6.349, 5.993, 7.37], [1.809, 5.672, 11.602], [3.395, 2.954, 10.664], [7.565, 9.588, 8.864], [6.233, 4.165, 5.433], [0.358, 7.882, 11.915], [6.339, 5.727, 5.763], [6.504, 0.295, 8.638], [4.945, 0.675, 9.186], [1.245, 9.166, 11.441], [2.498, 0.951, 5.748], [7.126, 8.416, 7.845], [6.422, 2.822, 6.301], [9.533, 4.225, 5.538], [9.604, 5.589, 11.834], [5.637, 7.145, 9.641], [3.81, 6.206, 13.267], [4.546, 9.993, 10.204], [5.906, 7.376, 8.075], [1.956, 3.216, 19.41], [8.972, 3.215, 19.374], [7.331, 1.117, 15.953], [8.968, 7.499, 23.026], [5.46, 8.51, 19.209], [1.964, 8.753, 21.441], [1.863, 9.835, 17.663], [1.967, 0.778, 21.636], [3.716, 10.165, 21.925], [5.466, 8.753, 21.443], [7.135, 5.81, 18.004], [0.22, 6.349, 23.449], [3.716, 3.542, 23.396], [8.967, 6.026, 21.639], [0.217, 8.789, 23.398], [5.465, 3.502, 21.44], [7.213, 3.541, 23.395], [7.216, 8.791, 23.401], [3.718, 1.102, 23.45], [9.053, 9.636, 17.68], [3.67, 4.641, 19.768], [7.232, 9.877, 19.694], [3.717, 4.914, 21.925], [0.217, 10.164, 21.927], [0.082, 5.961, 16.017], [5.507, 9.832, 17.6], [0.217, 3.541, 23.394], [7.216, 1.102, 23.454], [1.967, 3.504, 21.44], [3.637, 1.183, 15.941], [0.19, 4.62, 19.757], [3.717, 6.351, 23.452], [3.718, 9.902, 19.67], [8.966, 8.753, 21.443], [5.469, 0.778, 21.635], [0.244, 0.63, 18.208], [7.122, 7.357, 19.47], [5.466, 6.028, 21.636], [1.932, 4.465, 17.801], [7.216, 10.164, 21.929], [0.216, 2.065, 19.663], [1.968, 7.498, 23.023], [5.488, 3.203, 19.364], [5.465, 4.536, 17.88], [7.195, 0.679, 17.998], [8.966, 0.777, 21.64], [1.998, 7.05, 17.645], [5.467, 2.249, 23.023], [8.945, 4.35, 17.692], [8.966, 2.249, 23.025], [5.466, 7.499, 23.025], [7.215, 6.352, 23.449], [3.704, 2.114, 19.566], [3.759, 5.85, 18.048], [9.058, 1.745, 17.811], [0.217, 1.102, 23.45], [1.968, 2.251, 23.023], [0.286, 7.391, 19.488], [0.209, 9.894, 19.778], [3.73, 0.722, 18.036], [7.215, 4.915, 21.925], [0.411, 1.941, 15.529], [0.218, 4.914, 21.924], [7.259, 2.087, 19.524], [7.276, 4.614, 19.768], [5.432, 7.078, 17.594], [8.935, 8.441, 19.359], [1.969, 6.029, 21.633], [0.261, 5.856, 18.043], [3.713, 8.792, 23.395], [8.966, 3.503, 21.441], [1.998, 8.482, 19.234], [7.105, 8.652, 14.557], [3.735, 7.386, 19.473], [5.468, 1.803, 17.869], [1.985, 4.44, 13.87], [5.395, 6.852, 14.97], [7.342, 5.933, 15.963], [1.972, 6.902, 15.061], [2.397, 3.234, 15.829], [1.926, 1.83, 17.86], [3.795, 8.598, 15.118], [1.83, 10.341, 14.965], [5.47, 10.423, 15.01], [8.932, 7.801, 15.842], [0.167, 8.648, 14.599], [3.65, 5.509, 16.023], [8.729, 9.534, 12.981], [3.8, 3.885, 11.909], [8.875, 2.861, 15.764], [7.732, 3.882, 12.17]]}, "notes_on_the_results": {"known_limit": "Where our DFT code holds a lanthanide's 4f shell in the core, it uses pslibrary's PAW files with an added f projector. That projector was set by agreement with VASP, so a repeat in VASP isn't wholly independent. "}, "run_times": ["melt and quench of 2 cells with the learned potential PET-MAD, 64 runs (163 atoms): 2,326 to 5,967 s each on 4 vCPUs (AMD EPYC, Intel Xeon).", "r²SCAN relaxation in our DFT code, 128 runs (163 atoms): 181 to 1,067 s each on 16 vCPUs (AMD EPYC, Intel Xeon).", "HSE06 single point in our DFT code, 4 runs (163 atoms): 485 to 1,467 s each on 16 vCPUs (AMD EPYC, Intel Xeon)."]}